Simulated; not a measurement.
{"series": "Ions by the loss of O from RuO2Fₙ, in the gas", "what_changes": "the number of F ligands, n", "about": "These values are gathered from the members' own records, and the series may have further members that aren't given here. A pair of members is compared in the methods that have both. The methods disagree on it if two put it in opposite orders, each by more than any stated margin, and it's otherwise too close to tell if one is within that margin. Signs are counted likewise. A percentage is null where the mean size is within the margin. Agreement between methods doesn't show that they're right.", "quantities": [{"quantity": "the threshold at 0 K of dissociative attachment, with the electron on what is lost, in eV", "methods_and_checks": ["A threshold is the least energy that an electron has to bring for the parts at rest, with no barrier or resonance calculated, and a negative one means that the step gives out energy. Single points in PySCF, in a triple-zeta basis with diffuse functions (quadruple zeta for CCSD(T)), on ωB97X-D3(BJ) structures, with a shared spin–orbit shift and, unless the value is vertical, zero-point energy. A member may never have been made. Each ion has the lowest form that any start reached. Other isomers weren't searched for, and may lie lower. Thresholds of attachment aren't checked against measurements."], "members": [{"member": "e⁻ + RuO2 → RuO + O⁻", "note": "ωB97M-V is 0.38 eV from CCSD(T) for this value, so the main value is unsure. CCSD(T) is unsure, since its triples move it by 0.91 eV for this value.", "ωB97M-V": 3.76, "PBE0-D3(BJ)": 3.59, "r²SCAN-D4": 3.67, "B2GP-PLYP-D3(BJ)": 4.2, "CCSD(T)": 4.13}, {"member": "e⁻ + RuO2F → RuOF + O⁻", "note": "The methods disagree on the spin of RuOF: the quartet is lower in r²SCAN-D4, by up to 0.03 eV. The relaxed RuOF is taken as the doublet in every method. ωB97M-V is 0.61 eV from CCSD(T) for this value, so the main value is unsure. Its own record has more doubts.", "ωB97M-V": 2.82, "PBE0-D3(BJ)": 3.24, "r²SCAN-D4": 3.87, "B2GP-PLYP-D3(BJ)": 3.7, "CCSD(T)": 3.43}, {"member": "e⁻ + RuO2F2 → RuOF2 + O⁻", "note": "ωB97M-V is 0.55 eV from CCSD(T) for this value, so the main value is unsure. CCSD(T) is unsure, since its triples move it by 0.66 eV for this value.", "ωB97M-V": 1.75, "PBE0-D3(BJ)": 2.12, "r²SCAN-D4": 2.69, "B2GP-PLYP-D3(BJ)": 2.59, "CCSD(T)": 2.29}], "agreement": {"margin": 0.05, "all methods": {"on_each_member's_sign": {"agree": 3, "disagree": 0}, "on_each_pair's_order": {"agree": 2, "disagree": 1}}, "PBE0-D3(BJ) against ωB97M-V": {"on_each_member's_sign": {"agree": 3, "disagree": 0}, "on_each_pair's_order": {"agree": 3, "disagree": 0}, "mean_difference": 0.207, "mean_absolute_difference_as_percent_of_the_mean_size": 11.5, "mean_absolute_difference_in_changes_between_members_as_percent_of_their_mean_size": 29.4}, "r²SCAN-D4 against ωB97M-V": {"on_each_member's_sign": {"agree": 3, "disagree": 0}, "on_each_pair's_order": {"agree": 2, "disagree": 1}, "mean_difference": 0.633, "mean_absolute_difference_as_percent_of_the_mean_size": 25.0, "mean_absolute_difference_in_changes_between_members_as_percent_of_their_mean_size": 56.7}, "B2GP-PLYP-D3(BJ) against ωB97M-V": {"on_each_member's_sign": {"agree": 3, "disagree": 0}, "on_each_pair's_order": {"agree": 3, "disagree": 0}, "mean_difference": 0.72, "mean_absolute_difference_as_percent_of_the_mean_size": 25.9, "mean_absolute_difference_in_changes_between_members_as_percent_of_their_mean_size": 21.9}, "CCSD(T) against ωB97M-V": {"on_each_member's_sign": {"agree": 3, "disagree": 0}, "on_each_pair's_order": {"agree": 3, "disagree": 0}, "mean_difference": 0.507, "mean_absolute_difference_as_percent_of_the_mean_size": 18.2, "mean_absolute_difference_in_changes_between_members_as_percent_of_their_mean_size": 11.9}}}, {"quantity": "the threshold at 0 K of dissociative ionisation, in eV", "methods_and_checks": ["A threshold is the least energy that an electron has to bring for the parts at rest, with no barrier or resonance calculated, and a negative one means that the step gives out energy. Single points in PySCF, in a triple-zeta basis with diffuse functions (quadruple zeta for CCSD(T)), on ωB97X-D3(BJ) structures, with a shared spin–orbit shift and, unless the value is vertical, zero-point energy. A member may never have been made. Each ion has the lowest form that any start reached. Other isomers weren't searched for, and may lie lower. The check that follows covers only the members that are marked as within it. On 16 measured thresholds of dissociative ionisation (of halomethanes, three hydrides and three carbonyls), ωB97M-V is off by a mean of 0.25 eV (2.1%), which passes the limit of 3% that was set beforehand, as do its trends."], "members": [{"member": "e⁻ + RuO2 → RuO⁺ + O + 2 e⁻", "note": "The methods disagree on the spin of RuO⁺: the quartet is lower in PBE0-D3(BJ) and r²SCAN-D4, by up to 0.39 eV. The relaxed RuO⁺ is taken as the doublet in every method. ωB97M-V is 0.50 eV from CCSD(T) for this value, so the main value is unsure. Its own record has more doubts.", "ωB97M-V": 13.56, "PBE0-D3(BJ)": 13.77, "r²SCAN-D4": 14.3, "B2GP-PLYP-D3(BJ)": 14.01, "CCSD(T)": 14.05}, {"member": "e⁻ + RuO2F → RuOF⁺ + O + 2 e⁻", "note": "ωB97M-V is 0.53 eV from CCSD(T) for this value, so the main value is unsure. CCSD(T) is unsure, since its triples move it by 0.75 eV for this value.", "ωB97M-V": 13.41, "PBE0-D3(BJ)": 13.77, "r²SCAN-D4": 14.57, "B2GP-PLYP-D3(BJ)": 14.01, "CCSD(T)": 13.95}, {"member": "e⁻ + RuO2F2 → RuOF2⁺ + O + 2 e⁻", "note": "The methods disagree on the spin of RuOF2⁺: the doublet is lower in ωB97M-V, by up to 0.04 eV. The relaxed RuOF2⁺ is taken as the quartet in every method. ωB97M-V is 0.40 eV from CCSD(T) for this value, so the main value is unsure. Its own record has more doubts.", "ωB97M-V": 14.08, "PBE0-D3(BJ)": 13.98, "r²SCAN-D4": 14.36, "B2GP-PLYP-D3(BJ)": 14.81, "CCSD(T)": 14.48}], "agreement": {"margin": 0.05, "all methods": {"on_each_member's_sign": {"agree": 3, "disagree": 0}, "on_each_pair's_order": {"agree": 1, "disagree": 2}}, "PBE0-D3(BJ) against ωB97M-V": {"on_each_member's_sign": {"agree": 3, "disagree": 0}, "on_each_pair's_order": {"agree": 2, "disagree": 0, "too_close_to_tell": 1}, "mean_difference": 0.157, "mean_absolute_difference_as_percent_of_the_mean_size": 1.6, "mean_absolute_difference_in_changes_between_members_as_percent_of_their_mean_size": 68.7}, "r²SCAN-D4 against ωB97M-V": {"on_each_member's_sign": {"agree": 3, "disagree": 0}, "on_each_pair's_order": {"agree": 1, "disagree": 2}, "mean_difference": 0.727, "mean_absolute_difference_as_percent_of_the_mean_size": 5.3, "mean_absolute_difference_in_changes_between_members_as_percent_of_their_mean_size": 131.3}, "B2GP-PLYP-D3(BJ) against ωB97M-V": {"on_each_member's_sign": {"agree": 3, "disagree": 0}, "on_each_pair's_order": {"agree": 2, "disagree": 0, "too_close_to_tell": 1}, "mean_difference": 0.593, "mean_absolute_difference_as_percent_of_the_mean_size": 4.3, "mean_absolute_difference_in_changes_between_members_as_percent_of_their_mean_size": 41.8}, "CCSD(T) against ωB97M-V": {"on_each_member's_sign": {"agree": 3, "disagree": 0}, "on_each_pair's_order": {"agree": 3, "disagree": 0}, "mean_difference": 0.477, "mean_absolute_difference_as_percent_of_the_mean_size": 3.5, "mean_absolute_difference_in_changes_between_members_as_percent_of_their_mean_size": 20.9}}}, {"quantity": "the threshold at 0 K of dissociative attachment, with the electron on what remains, in eV", "methods_and_checks": ["A threshold is the least energy that an electron has to bring for the parts at rest, with no barrier or resonance calculated, and a negative one means that the step gives out energy. Single points in PySCF, in a triple-zeta basis with diffuse functions (quadruple zeta for CCSD(T)), on ωB97X-D3(BJ) structures, with a shared spin–orbit shift and, unless the value is vertical, zero-point energy. A member may never have been made. Each ion has the lowest form that any start reached. Other isomers weren't searched for, and may lie lower. Thresholds of attachment aren't checked against measurements."], "members": [{"member": "e⁻ + RuO2 → RuO⁻ + O", "note": "CCSD(T) is unsure, since its triples move it by 0.88 eV for this value. In the reference determinant of B2GP-PLYP-D3(BJ), RuO⁻ is a mixture of spins (⟨S²⟩ is 4.10, against 3.75 for a pure quartet), which makes B2GP-PLYP-D3(BJ) less sure.", "ωB97M-V": 3.91, "PBE0-D3(BJ)": 3.78, "r²SCAN-D4": 3.9, "B2GP-PLYP-D3(BJ)": 4.4, "CCSD(T)": 4.08}, {"member": "e⁻ + RuO2F → RuOF⁻ + O", "note": "The methods disagree on the spin of RuOF⁻: in CCSD(T) the singlet, at the neutral's structure, is 0.15 eV below the relaxed quintet that is given, in electronic energy. The methods disagree on the spin of RuOF⁻: the singlet is lower in ωB97M-V, by up to 0.02 eV. The relaxed RuOF⁻ is taken as the quintet in every method. ωB97M-V is 0.57 eV from CCSD(T) for this value, so the main value is unsure. Its own record has more doubts.", "ωB97M-V": 2.36, "PBE0-D3(BJ)": 2.47, "r²SCAN-D4": 3.21, "B2GP-PLYP-D3(BJ)": 3.19, "CCSD(T)": 2.93}, {"member": "e⁻ + RuO2F2 → RuOF2⁻ + O", "note": "ωB97M-V is 0.59 eV from CCSD(T) for this value, so the main value is unsure. CCSD(T) is unsure, since its triples move it by 1.05 eV for this value. Its own record has more doubts.", "ωB97M-V": 0.57, "PBE0-D3(BJ)": 0.92, "r²SCAN-D4": 1.73, "B2GP-PLYP-D3(BJ)": 1.6, "CCSD(T)": 1.16}], "agreement": {"margin": 0.05, "all methods": {"on_each_member's_sign": {"agree": 3, "disagree": 0}, "on_each_pair's_order": {"agree": 3, "disagree": 0}}, "PBE0-D3(BJ) against ωB97M-V": {"on_each_member's_sign": {"agree": 3, "disagree": 0}, "on_each_pair's_order": {"agree": 3, "disagree": 0}, "mean_difference": 0.11, "mean_absolute_difference_as_percent_of_the_mean_size": 8.6, "mean_absolute_difference_in_changes_between_members_as_percent_of_their_mean_size": 14.4}, "r²SCAN-D4 against ωB97M-V": {"on_each_member's_sign": {"agree": 3, "disagree": 0}, "on_each_pair's_order": {"agree": 3, "disagree": 0}, "mean_difference": 0.667, "mean_absolute_difference_as_percent_of_the_mean_size": 29.5, "mean_absolute_difference_in_changes_between_members_as_percent_of_their_mean_size": 35.0}, "B2GP-PLYP-D3(BJ) against ωB97M-V": {"on_each_member's_sign": {"agree": 3, "disagree": 0}, "on_each_pair's_order": {"agree": 3, "disagree": 0}, "mean_difference": 0.783, "mean_absolute_difference_as_percent_of_the_mean_size": 34.4, "mean_absolute_difference_in_changes_between_members_as_percent_of_their_mean_size": 16.2}, "CCSD(T) against ωB97M-V": {"on_each_member's_sign": {"agree": 3, "disagree": 0}, "on_each_pair's_order": {"agree": 3, "disagree": 0}, "mean_difference": 0.443, "mean_absolute_difference_as_percent_of_the_mean_size": 19.4, "mean_absolute_difference_in_changes_between_members_as_percent_of_their_mean_size": 12.6}}}]}